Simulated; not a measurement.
{"step": "Ir(cod)* → Ir* + cod*", "abbreviations": {"cod": "1,5-cyclooctadiene, C8H12"}, "face": "IrSi(011)", "about": "Part of a network of reactions for the thermal atomic layer deposition of IrSi on itself. The slab was cut from the crystal at rev-vdW-DF2's lattice (a = 5.556, b = 3.295, c = 6.265 Å), and is 7.4 Å thick, with its lowest 50% of atoms held and Si outermost. In rev-vdW-DF2 it had the lowest surface energy, by only 1 to 3%, of 38 endings of 9 low-index faces that aren't polar, each in its smallest cell, at chemical potentials midway between those of the film's equilibria with its two neighbouring solids. In rev-vdW-DF2's tests of this slab with Cl, CO and an adatom, a finer k-mesh than the energies' moved an energy of adsorption by up to 0.03 eV (1.6%), and more held layers by 0.07 eV (4.1%), where the percentages are of those energies' mean size.", "method": "Plane-wave PAW DFT in our DFT code. rev-vdW-DF2 made the structures and vibrations, from starts that learned potentials proposed, and r²SCAN+rVV10, optB88-vdW and RPBE are single points on those structures. optB88-vdW is close kin to rev-vdW-DF2, so their agreement shows little, and RPBE has no dispersion, so it binds large fragments too weakly. A star marks what is adsorbed. Each fragment is alone in its cell on a clean face, where a film that grows is crowded and rough. Energies are electronic, with no zero-point energy unless they say so. The slab is Ir48Si48, with its lowest 48 atoms held, in a cell of 1.57 nm² by 25 Å, with a dipole correction. Its k-mesh is 2×2 shifted for structures and 2×2 shifted for energies, which are extrapolated from a Gaussian smearing of 0.2 eV. Each energy had a search for lower electronic states. rev-vdW-DF2's also tested for a magnet, and the other methods have spin only where it found one. Wavenumbers are with the slab held still, so by the reduced mass the stretch of a bond to one of its atoms is too low, by up to about half where that atom is much the lighter. Reactants and products are each at their lowest found, and apart, from runs that aren't among those timed here. Atoms count as bonded within 1.22 times the sum of their covalent radii plus 0.1 Å, and hollows of different stacking aren't told apart.", "search": "The learned potential PET-MAD began 64 scans, and refined the lowest, which it also tried at 24 other places. Another learned potential climbed from 32 copies of the lowest tops. DFT tried 3 of the lowest paths, and a lower one may exist. Moves between sites and conformers are taken to be faster than the step. One calculator jumped between all these structures, which is the likely cause of any warning on its trajectory's energy.", "known_errors": ["Against 15 barriers of small molecules on Ru, Rh, Ir and NiAl, derived from measurements (three are those of functionals that match molecular beams, one of them RPBE), the mean absolute error was 0.41 eV (46% of the mean size) in rev-vdW-DF2, 0.50 (55%) in r²SCAN+rVV10, 0.35 (39%) in optB88-vdW and 0.16 (18%) in RPBE. On average rev-vdW-DF2 put the 7 from the gas 0.56 eV (77%) too low, the 5 splittings on the surface 0.29 eV (31%) too low and the 3 recombinations 0.28 eV (22%) too high. In rev-vdW-DF2, 29 differences between them of over 0.2 eV (0.87 on average) were 58% off, and 86% had the right sign. So rev-vdW-DF2 missed our pass mark (0.2 eV and 25%, with differences under 50% off and 85% right in sign). RPBE met it. Trends between faces are barely tested. No measured case had a halogen, a precursor or a large ligand, or was on Mo or a silicide.", "In all 26 whole reactions that were checked against tabulated enthalpies (of metal halides, carbonyls and RuO₄), all four methods put the way from the gaseous precursor to the film too far uphill, by a mean 1.6 to 1.9 eV a molecule (47% to 57% of the mean size). Their spread doesn't show this error, and how it's shared among the steps is unknown.", "A random 162 steps were searched again on PET-MAD alone, about three times as hard and from another seed. In rev-vdW-DF2 its top was over 0.1 eV lower (about 14% of a typical barrier) in 24, and that much higher in 11. Only 10 of the lower ones were converged saddles that lead to the products, and those were at most 0.5 eV lower.", "As a test of the program alone, VASP made r²SCAN+rVV10 single points on the same structures for 1099 steps of smaller fragments without spin. Its barriers differed from our DFT code's by a mean 0.004 eV (0.6% of their mean size), and by at most 0.03."], "outcome": "On the lowest proposed path DFT couldn't converge this step's saddle, so the barrier is only an estimate, which may be too high or too low. The top is no stationary point: DFT relaxed it with its reacting coordinates held where PET-MAD's path was highest, and with springs on any other bond within the adsorbate that was about to part. ", "reaction_energy_eV": {"rev-vdW-DF2": 1.41, "r²SCAN+rVV10": 1.38, "optB88-vdW": 1.43, "RPBE": 1.81, "range": "0.43 eV, 29% of their mean size (0.05 eV without RPBE)", "signs": "agree"}, "in_rev-vdW-DF2": {"apart": {"Ir(cod)*": "Ir to 4 Ir and 2 Si", "Ir*": "Ir to 4 Ir and 2 Si", "cod*": "C to 1 Ir (×2); C to 1 Si (×2)"}, "at_the_top": {"bonds_to_the_slab_Å": {"Ir1–Si(s)": [2.24, 2.35], "Ir1–Ir(s)": [2.57, 2.68, 2.74, 2.83]}, "own_bonds_Å": {"C2–C4": 1.34, "C4–C6": 1.5, "C6–C9": 1.54, "C9–C12": 1.51, "C12–C14": 1.35, "C14–C16": 1.49, "C2–C19": 1.51, "C16–C19": 1.54}, "bader_charge_e": -0.85, "bader_charges_e": {"Ir1": -0.91, "C2": -0.03, "C4": -0.07, "C6": 0.05, "C9": 0.06, "C12": -0.06, "C14": -0.07, "C16": 0.04, "C19": 0.06}, "work_function_eV": {"clean": 4.95, "with_it": 4.39}, "d_band_centre_of_the_bonded_atoms_when_clean_eV": -2.11, "largest_move_of_a_slab_atom_Å": 0.58, "wavenumbers_cm-1": "16 35 42 66 70 93 122 129 131 156 223 235 270 302 332 443 505 630 662 705 712 776 812 827 879 897 960 973 986 990 1005 1059 1088 1142 1176 1202 1229 1254 1260 1302 1307 1340 1353 1381 1386 1391 1406 1434 1469 1617 1652 2861 2879 2901 2916 2945 2955 2961 2985 2996 3005 3021 3027"}}, "notes": ["Another path has a saddle in rev-vdW-DF2, at +1.26 eV from this top."], "run_times": ["a search for a fragment's poses with the learned potential PET-MAD (117 atoms): 722 s on 16 vCPUs (AMD EPYC).", "a search for a step's saddles with the learned potential PET-MAD (117 atoms): 4,788 s on 16 vCPUs (AMD EPYC).", "rev-vdW-DF2 search for a saddle and its ends in our DFT code, with the learned potential PET-MAD choosing the steps (117 atoms): 7,270 s on 16 vCPUs (Intel Xeon).", "rev-vdW-DF2 relaxation of a slab in our DFT code (96 atoms): 55 s on 16 vCPUs (AMD EPYC).", "rev-vdW-DF2 single point on a slab in our DFT code, with a search for lower electronic states, 3 runs (96 to 117 atoms): 29 to 266 s each on 16 vCPUs (AMD EPYC).", "r²SCAN+rVV10 single point on a slab in our DFT code, with a search for lower electronic states, 2 runs (96 to 117 atoms): 116 to 140 s each on 16 vCPUs (AMD EPYC).", "optB88-vdW single point on a slab in our DFT code, with a search for lower electronic states, 2 runs (96 to 117 atoms): 31 to 48 s each on 16 vCPUs (AMD EPYC).", "RPBE single point on a slab in our DFT code, with a search for lower electronic states, 2 runs (96 to 117 atoms): 21 to 38 s each on 16 vCPUs (AMD EPYC, Intel Xeon).", "searches for saddles and their ends with a learned potential, and not DFT (117 atoms): 66 s on one shared H100.", "rev-vdW-DF2 force constants of an adsorbate by finite differences in our DFT code, 4 runs (117 atoms): 1,211 to 2,064 s each on 16 vCPUs (AMD EPYC, Intel Xeon)."]}